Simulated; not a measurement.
{"formula": "MgMn2RuC", "space_group": "P4/mmm", "property": "magnetic ground state among collinear orders", "method": {"name": "r²SCAN", "program": "dft", "known_error": "On metals of V to Ni other than oxides and halides in our tests, it told rightly whether a magnet has a net moment or is an antiferromagnet in 82 of 96, made strong magnets' net moments 14% too large on average, and gave moments to 13 of 22 that have no magnetic order. Its competing phases and elements may have used any of our builds. Put on one zero, their energies agreed within 0.13 meV per atom in nine of ten, but about one magnetic run in fifty ended in another state."}, "notes": ["The moments are spins alone, and a site's is that within a sphere whose radius is about 0.4 of its atom's shortest bond.", "Plain r²SCAN's moments in the antiferromagnetic metals that we tested were about right where the measured ones are large, but 1 to 2 μB too high where those are about 2 μB or less. Plain r²SCAN also gives moments, small or large, to many metals that have no magnetic order.", "r²SCAN's large moments on Mn made several metals' volumes over 5% too large in our tests."], "caution": "Some of these results are doubtful; see the notes after them.", "values": {"magnetic_order": "antiferromagnetic", "kind_of_order_is_decided_in_this_method": true, "net_moment_μB_per_formula_unit": 0.0, "site_moments_μB": {"Mn": [3.12, -3.12], "C": [0.14, -0.14]}, "list_of_orders": [{"order": "the ground state's order (spins opposed in none of the Mn–Mn pairs at 2.85 Å, none of the bridged Mn–Mn pairs at 4.03 Å and half of the other Mn–Mn pairs at 4.03 Å)", "energy_meV_per_magnetic_atom": -35}, {"order": "spins opposed in all of the Mn–Mn pairs at 2.85 Å, none of the bridged Mn–Mn pairs at 4.03 Å and half of the other Mn–Mn pairs at 4.03 Å", "energy_meV_per_magnetic_atom": -10.2}, {"order": "parallel spins", "energy_meV_per_magnetic_atom": 0}]}, "structure": {"cell": {"a": 4.04, "c": 4.029}, "sites": [["Mg", "1a", 0, 0, 0], ["Mn", "2e", 0, 0.5, 0.5], ["Ru", "1c", 0.5, 0.5, 0], ["C", "1d", 0.5, 0.5, 0.5]], "relaxed_in": "r²SCAN", "starting_structure": "a calculated one from the Alexandria database"}, "ground_state": {"method": "r²SCAN", "program": "dft", "energy_above_hull_meV_per_atom": 0}, "notes_on_the_results": {"notes": ["By their coarse meshes of k-points, the list's energies can be several meV off.", "Spins are parallel out to 2.86 Å, and opposed in 1/3 of the Mn–Mn pairs at 4.04 Å and in all at 4.94 Å. The spins form alternating (001) layers, 4.0 Å apart.", "This is the lowest state found from eight collinear starts. The list's distances and energies, per Mn, are from rougher runs with fewer k-points, on the structure relaxed from parallel spins. With the two compared states relaxed and with the full k-points, this state lies 39 meV per Mn below parallel spins. The list leaves out further states, from +14.3 up."]}}